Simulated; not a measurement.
{"formula": "CuInO2", "space_group": "P6_3/mmc", "property": "infrared spectrum", "method": {"name": "r²SCAN, from the harmonic vibrations at Γ and the Born charges", "program": "dft", "known_error": "In our tests of r²SCAN on 200 measured infrared and Raman lines of 41 crystals, half of the frequencies were within 1.6% and nine in ten within 7%, soft ones worst, but no intensity was compared with a measurement."}, "notes": ["By symmetry, the optical modes are A1g + E1g + 2E2g, seen in Raman spectra alone; 2A2u + 2E1u, seen in infrared spectra alone; and 2B1g + 2B2u + 2E2u, seen in neither.", "Only a few kinds of bond are examined in naming a mode's motion, so it may also stretch others.", "The lines are at their harmonic, transverse frequencies. Stability away from Γ wasn't calculated. Intensities are areas, averaged over directions and for a mole of the formula as it's written. A relative one has the largest as 100, and is null where symmetry forbids the line. Brackets give the direction of the field that is absorbed. Only the main shares of the kinetic energy are given.", "The remaining notes are on the crystal's structure and ground state.", "r²SCAN binds monovalent Cu in oxides too weakly against divalent Cu and the metal, by about 0.1 eV for each Cu atom in our test against measurement. So it makes Cu₂O unstable against CuO and Cu, though the real one is stable.", "r²SCAN puts Cu's and Ag's filled d levels too high, so such a compound's gap is typically 0.8 to 1.5 eV too narrow, and can close."], "values": {"infrared_active_lines": 4, "strongest_line_cm-1": 379, "its_intensity_km_per_mol": 1057, "total_intensity_km_per_mol": 1739, "highest_polar_longitudinal_frequency_cm-1": 715, "lines": [{"frequency_cm-1": 38, "symmetry": "E2u", "relative_intensity": null, "raman_active": false, "kinetic_energy": "In 80%, O 20%"}, {"frequency_cm-1": 106, "symmetry": "E2g", "relative_intensity": null, "raman_active": true, "kinetic_energy": "Cu 98%", "motion": "shifts CuO₂ groups"}, {"frequency_cm-1": 128, "symmetry": "E1u (⊥ c)", "relative_intensity": 1, "raman_active": false, "kinetic_energy": "Cu 68%, In 30%"}, {"frequency_cm-1": 174, "symmetry": "B2u", "relative_intensity": null, "raman_active": false, "kinetic_energy": "In 95%"}, {"frequency_cm-1": 226, "symmetry": "B1g", "relative_intensity": null, "raman_active": false, "kinetic_energy": "Cu 84%, O 16%", "motion": "shifts CuO₂ groups"}, {"frequency_cm-1": 271, "symmetry": "A2u (∥ c)", "relative_intensity": 6, "raman_active": false, "kinetic_energy": "Cu 48%, In 44%"}, {"frequency_cm-1": 346, "symmetry": "E1g", "relative_intensity": null, "raman_active": true, "kinetic_energy": "O 100%", "motion": "turns CuO₂ groups"}, {"frequency_cm-1": 353, "symmetry": "E2u", "relative_intensity": null, "raman_active": false, "kinetic_energy": "O 80%, In 20%", "motion": "turns CuO₂ groups"}, {"frequency_cm-1": 376, "symmetry": "E2g", "relative_intensity": null, "raman_active": true, "kinetic_energy": "O 98%", "motion": "bends CuO₂ groups"}, {"frequency_cm-1": 379, "symmetry": "E1u (⊥ c)", "relative_intensity": 100, "raman_active": false, "kinetic_energy": "O 83%, In 15%", "motion": "bends CuO₂ groups"}, {"frequency_cm-1": 616, "symmetry": "A2u (∥ c)", "relative_intensity": 57, "raman_active": false, "kinetic_energy": "O 77%, Cu 22%", "motion": "stretches Cu–O antisymmetrically"}, {"frequency_cm-1": 663, "symmetry": "B2u", "relative_intensity": null, "raman_active": false, "kinetic_energy": "O 95%", "motion": "stretches Cu–O symmetrically"}, {"frequency_cm-1": 671, "symmetry": "A1g", "relative_intensity": null, "raman_active": true, "kinetic_energy": "O 100%", "motion": "stretches Cu–O symmetrically"}, {"frequency_cm-1": 723, "symmetry": "B1g", "relative_intensity": null, "raman_active": false, "kinetic_energy": "O 84%, Cu 16%", "motion": "stretches Cu–O antisymmetrically"}]}, "structure": {"cell": {"a": 3.307, "c": 11.545}, "sites": [["Cu", "2c", "1/3", "2/3", 0.25], ["In", "2a", 0, 0, 0], ["O", "4f", "1/3", "2/3", 0.0916]], "relaxed_in": "r²SCAN", "starting_structure": "a calculated one from the Open Quantum Materials Database"}, "ground_state": {"method": "r²SCAN", "program": "dft", "energy_above_hull_meV_per_atom": 21, "magnetic_order": "none"}, "notes_on_the_results": {"notes": ["The Born charges, as means over directions and each element's atoms, are 0.68 for Cu, 3.26 for In and −1.97 for O. A line's dipole needn't follow from the mean Born charges, since their principal values run from 0.25 to 1.54 for Cu."]}, "run_times": {"this_property": ["r²SCAN DFPT Γ-point phonons, permittivity and Born charges with their ground state (8 atoms, 300 k-points, further k-points of its own for the field's response): 36 s on 16 vCPUs (AMD EPYC)."]}}